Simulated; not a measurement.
{"property": "XPS core-level shifts at a defect", "host": "SiGe, ordered as zinc blende (the real alloy is random)", "formula": "SiGe", "space_group": "F-43m", "defect": "N on a site of Si", "symbol": "N_Si(-1)", "charge": -1, "series": ["Core-level shifts of the host's atoms around a guest on a site of Si in SiGe, ordered as zinc blende (the real alloy is random)"], "method": "Every value is calculated by DFT, and not measured, in the plane-wave PAW program VASP 6.6.1. The cell has 216 sites, on a lattice from r²SCAN in our DFT code, with one mean-value k-point, a cutoff of 410 eV, a finer grid for the density than usual and the PAW files Ge_GW, N and Si_GW. The Ge that gets a hole has Ge_d_GW instead, whose d shell is in the valence, both with the hole and without, but not in the relaxation or the table of atoms. The start is the lowest state of this charge in an earlier search of many sites, shapes and spins, in r²SCAN and HSE06. Its relaxation is in the meta-GGA r²SCAN, as a closed shell. That state's bonds, charges and core levels are used to choose at most three atoms, within 5.5 Å of the defect. On that structure, r²SCAN, the screened hybrid HSE06 and the GGA PBEsol give each one's binding energy as the difference of two total energies (ΔSCF), without and with a whole core hole. Its electron leaves the cell, the valence electrons relax, and the atoms and the other core electrons are held. The hole has no spin, and there is no spin–orbit coupling. Such an energy holds a constant of the PAW file, so only its shift is given, from a reference in the same supercell. Our own code aligns each cell with the perfect one by its far atoms' core levels, and takes out the potential of a charged defect's images, as Kumagai and Oba's point charges (Phys. Rev. B 89, 195205) in the crystal's calculated static permittivity. Bader charges are from critic2, with the smooth valence density summed in the whole density's basins, so they can differ from all-electron ones. The warm-ups start from neutral atoms' density, which in a charged cell draws a harmless warning from VASP's mixer (BRMIX).", "definitions": "A positive shift is to a higher binding energy. It's that between two peaks of one sample, with one Fermi level, in the limit of few defects. A defect that moves the Fermi level also moves all the peaks together, which isn't counted. A charged defect's own potential is counted, with no screening by free carriers or by a nearby defect of the other sign. The initial-state part is from the Kohn–Sham core level in the ground state, and the screening part is the rest, which is negative where the electrons screen the hole better than at the reference. The final state is the one that an SCF with a closed shell reached, and there are no satellites, widths or intensities. Few atoms lie beside a dilute defect, so a shift doesn't show that its peak could be seen. A small v is a vacancy.", "lab_check": "This method missed its lab check, whose mark was a mean miss of 25%. On 36 shifts of a host's atom with one or two known bonds changed, r²SCAN's mean miss was 0.63 eV, or 56% of the measured shifts' mean size (59% in HSE06 and 52% in PBEsol). Of the 34 that were measured at 0.3 eV or more, it gave 33 the right sign and 1 almost no shift, but it gave the smaller shift of Si–H in silicon the wrong sign. All are lines of O, C, Si, Ge or As, so no metal's line was checked, and none was measured at a lone defect in a bulk crystal. They are of the same bond at a surface, at an interface or in a film, where its strain, screening and charge differ. Our shift was too large in 13 of the 14 where our defect was charged (mostly O–H), and too small in 15 of the 22 where it was neutral. On 6 shifts between two forms of a guest, mostly in heavily doped or implanted samples, r²SCAN's mean miss was 2.55 eV (89%), with every sign right. Most of that miss is from two shifts in SiO₂ between forms of opposite charge, which it made about 2.5 times too large.", "known_error": "In our tests in r²SCAN, a cell about twice as large moved 35 shifts at 16 charged defects by a mean 0.02 eV (1.5% of their mean size) and at most 0.08, and 12 shifts at 6 neutral ones by a mean 0.04 eV (6%) and at most 0.15, at a deep defect in silicon. A cutoff of 600 eV with harder PAW files for the light elements moved 20 shifts by a mean 0.01 eV (0.7%). Like atoms' core levels in the perfect cells differ by up to 0.04 eV, and mostly by under 0.01, so a shift of under 0.1 eV means little. Searching 47 defects again, with three times the random moves, found a state that was over 0.1 eV lower at 5 of their 154 stable charges (3%), all in oxides.", "notes": ["In the search for starts, the same atoms had a lower state as another defect, so this one is metastable.", "N's own line isn't given, as this defect is the reference for N's other forms in this crystal.", "With one k-point, atoms that should be alike beside a deep defect in silicon can differ in their places and shifts, and the most shifted of them is the one given. This host's narrow gap probably gives it the same error.", "In our tests on a few gas molecules, the frozen core of this PAW file for Si made Si 2p shifts about 10% larger than all-electron ΔSCF's in PySCF with bonds to F or Cl, and about 20% with bonds to O."], "lines": [{"line": "Ge 2p", "atom": "Ge2", "which": "the Ge whose bonds the defect changes most, or one of several such, which is on or near a site of its own, 1.9 Å from the nearest part of the defect", "neighbours_in_r²SCAN": "1 N at 1.95 Å and 3 Si at 2.39 to 2.47 Å", "against": "the line of Ge in the perfect crystal", "shift_eV": {"r²SCAN": 0.21, "HSE06": 0.25, "PBEsol": 0.18}, "agreement_between_methods": "The three methods agree on the sign. They span 0.07 eV, or 33% of their mean size.", "parts_in_r²SCAN_eV": {"initial_state": 0.1, "screening": 0.11}, "alignment_and_images_included_in_r²SCAN_eV": -0.21, "reference_sites_in_r²SCAN": [{"neighbours": "4 Si at 2.40 Å", "Bader_charge_e": -0.35}]}, {"line": "Ge 2p", "atom": "Ge5", "which": "of the Ge at and around the defect, the one with the largest initial-state shift, which is on or near a site of its own, 3.1 Å from the nearest part of the defect", "neighbours_in_r²SCAN": "3 Si at 2.39 to 2.40 Å and 1 N at 3.05 Å", "against": "the line of Ge in the perfect crystal", "shift_eV": {"r²SCAN": -1.25, "HSE06": -1.27, "PBEsol": -1.09}, "agreement_between_methods": "The three methods agree on the sign. They span 0.18 eV, or 15% of their mean size.", "parts_in_r²SCAN_eV": {"initial_state": -1.13, "screening": -0.12}, "alignment_and_images_included_in_r²SCAN_eV": -0.21, "reference_sites_in_r²SCAN": [{"neighbours": "4 Si at 2.40 Å", "Bader_charge_e": -0.35}]}, {"line": "Si 2p", "atom": "Si19", "which": "of the Si at and around the defect, the one with the largest initial-state shift, which is on or near a site of its own, 4.6 Å from the nearest part of the defect", "neighbours_in_r²SCAN": "4 Ge at 2.39 to 2.40 Å", "against": "the line of Si in the perfect crystal", "shift_eV": {"r²SCAN": -0.52, "HSE06": -0.54, "PBEsol": -0.47}, "agreement_between_methods": "The three methods agree on the sign. They span 0.07 eV, or 14% of their mean size.", "parts_in_r²SCAN_eV": {"initial_state": -0.5, "screening": -0.02}, "alignment_and_images_included_in_r²SCAN_eV": -0.21, "reference_sites_in_r²SCAN": [{"neighbours": "4 Ge at 2.40 Å", "Bader_charge_e": 0.35}]}], "structure_in_r²SCAN": {"shape": "One N lies 0.85 Å from a 4-fold site of Si, with 3 Ge at 1.95 Å.", "largest_force_eV_per_Å": 0.02, "triplet_above_the_closed_shell_at_this_structure_and_k_point_eV": 0.83, "primitive_cell_Å": ["2.7734 -2.7734 0.0000", "-2.7734 0.0000 -2.7734", "2.7734 2.7734 0.0000"], "supercell_matrix": [[3, 6, 3], [3, 0, 3], [3, 0, -3]], "nearest_image_Å": 16.6}, "run_times": ["r²SCAN relaxation in VASP, with core levels and a triplet's single point (216 atoms): 2,702 s on 16 vCPUs (AMD EPYC).", "r²SCAN relaxation of the perfect cell in VASP, with core levels (216 atoms): 697 s on 16 vCPUs (AMD EPYC).", "r²SCAN single point in VASP, and its Bader charges in critic2, 2 runs (216 atoms): 859 to 936 s each on 16 vCPUs (AMD EPYC).", "r²SCAN single points without a core hole and with each, in VASP, from a semilocal warm-up, 5 runs (216 atoms): 925 to 2,236 s each on 16 vCPUs (AMD EPYC, Intel Xeon).", "HSE06 single point without a core hole, in VASP, from a semilocal warm-up, 5 runs (216 atoms): 1,631 to 3,650 s each on 16 vCPUs (AMD EPYC, Intel Xeon).", "HSE06 single point with a core hole, in VASP, from a semilocal warm-up, 5 runs (216 atoms): 1,538 to 3,471 s each on 16 vCPUs (AMD EPYC).", "PBEsol single points without a core hole and with each, in VASP, from a semilocal warm-up, 5 runs (216 atoms): 280 to 806 s each on 16 vCPUs (AMD EPYC, Intel Xeon).", "PBEsol single point without a core hole, in VASP, from a semilocal warm-up (216 atoms): 227 s on 16 vCPUs (Intel Xeon)."]}